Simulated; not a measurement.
{"series": "O₂ molecules in amorphous In–Ga oxide (In:Ga = 2:1)", "what_changes": "the site", "about": "These values are gathered from the members' own records, and the series may have further members that aren't given here. A pair of members is compared in the methods that have both. The methods disagree on it if two put it in opposite orders, each by more than any stated margin, and it's otherwise too close to tell if one is within that margin. Signs are counted likewise. A percentage is null where the mean size is within the margin. Agreement between methods doesn't show that they're right.", "quantities": [{"quantity": "the barrier of the lowest hop found at charge 0 (O₂ moves to another place), in eV"}, {"quantity": "the level (0/−2) from the conduction edge, in eV", "methods_and_checks": ["Plane-wave PAW DFT in our DFT code, in periodic amorphous cells of about 72 metal atoms that a learned potential quenched and r²SCAN relaxed. r²SCAN found the structures, and the hybrids are single points there. DD-PBE0 has 1/ε∞ of exact exchange, and HISS is a double range-separated hybrid. Each site is an O that was chosen beside its cell's widest void. \"HSE06, relaxed\" is no single point, but has each structure converged again in HSE06. At each charge DFT relaxed starting structures about the site. Where a first round of those gave a form of the wanted sort, with an even number of electrons, a learned potential proposed more. The lowest form of that sort was taken, which needn't be the lowest in the cell. Where hops were searched, it then settled, step by step, into any lower minimum that it reaches with its charge kept, either over less than 0.2 eV or, if that minimum is no hop away, by a way no higher than its lowest hop. The film wasn't annealed about it. The two added O stay bonded: as a molecule at 0, a superoxide at −1 and a peroxide at −2. Unlike other even forms, the molecule was relaxed with spin, as a triplet, and has to keep at least 1.4 of its spin of 2 on its own atoms. Two separate added O may lie lower, and so may the charge −4, as two oxide ions. The first starts lay within about 3.5 Å of the chosen O, and were followed wherever they relaxed to. No dispersion correction was added, which would lower a molecule's energy in the film. Its turning and rattling are treated as harmonic vibrations, which is crude in a wide void. A formation energy has the Fermi level at the same method's conduction edge, counts O from ½O₂ at rest, and has Kumagai and Oba's correction for a charge's images. A level (q/q′) is the Fermi level at which those charges' lowest forms tie. Unless they say otherwise, levels are counted from the same method's conduction edge in the perfect cell, with its atoms at rest, so a positive one is in the band. The valence edge is that cell's highest filled level, and a level under it means that the holes would rather be in the band. Two charges' forms may lie at different places, and what is calculated from both then includes the energy of that move. A site that has no such form, as one that traps nothing, has no value. At 30 sites of ten such defects in three compositions, r²SCAN's search was repeated with up to twice the starts and other random shakes. Of their 55 forms, 51 kept their energy within 0.05 eV. The other four differed by 0.3 to 0.5 eV (20 to 35% of r²SCAN's mean gap), two each way, so a search can miss a lower form. In cells four times as large, relaxed again in r²SCAN at the lower cutoff and with no new search, 55 formation energies moved by 0.13 eV, and 39 levels by 0.12 (root mean squares; both about 9% of that gap). Those of charged added O, of two holes and of two trapped electrons moved by up to 0.5. At the same structures, 16 r²SCAN levels differed in VASP by 0.04 eV, and 47 formation energies by 0.08 (root mean squares; 3 and 6% of that gap). From each method's conduction edge, 27 two-electron levels of added O, and of N, F or Cl in an O's place, lay on average 0.60 eV higher in r²SCAN than in the RPA with G₀W₀'s edge, and 0.42 higher in HSE06 (20 and 14% of G₀W₀'s gap). DD-PBE0's and HISS's differed from the RPA's by 2 and 4% of it (root mean squares). No energy or level of this defect in an amorphous film was compared with a measurement, so those and their trends with composition are unchecked. We found no sound measured energy of a peroxide of In, Ga or Zn. In crystals, the enthalpies of making Li₂O₂, SrO₂ and BaO₂ from their metals' oxides and O₂ were compared with measured ones, at 298 K and with r²SCAN's harmonic modes. HSE06's were too high by 0.29 eV for each added O (a root mean square; 49% of their size), which misses our bar of 0.2 eV, DD-PBE0's by 49%, HISS's by 41% and r²SCAN's by 27%. HSE06's changes between metals were off by 17% of the measured changes, within our bar of 50%. HSE06's gap of amorphous InGaZnO₄ is 21% under measured ones, and DD-PBE0's and HISS's are 8 to 9% over."], "members": [{"member": "cell 1, site 98", "note": "Its charges' forms lie 3.6 Å apart.", "r²SCAN": -0.61, "HSE06": -0.76, "DD-PBE0": -1.09}, {"member": "cell 2, site 76", "r²SCAN": -0.22, "HSE06": -0.38, "HSE06, relaxed": -0.39}, {"member": "cell 3, site 142", "note": "One of its forms is shallow in r²SCAN.", "r²SCAN": 0.07, "HSE06": -0.05, "DD-PBE0": -0.38, "HSE06, relaxed": -0.08}, {"member": "cell 4, site 137", "r²SCAN": -0.6, "HSE06": -0.78, "DD-PBE0": -1.13}, {"member": "cell 5, site 177", "note": "Its charges' forms lie 6.8 Å apart.", "r²SCAN": -0.5, "HSE06": -0.77, "DD-PBE0": -1.12, "HSE06, relaxed": -0.79}, {"member": "cell 6, site 177", "note": "Its charges' forms lie 2.3 Å apart.", "r²SCAN": -0.76, "HSE06": -0.85, "DD-PBE0": -1.2, "HSE06, relaxed": -0.86}, {"member": "cell 7, site 140", "r²SCAN": -0.07, "HSE06": -0.18, "DD-PBE0": -0.51, "HSE06, relaxed": -0.23}, {"member": "cell 8, site 120", "r²SCAN": -0.78, "HSE06": -1.08, "DD-PBE0": -1.43, "HSE06, relaxed": -1.09}]}, {"quantity": "the level (0/−1) from the conduction edge, in eV", "methods_and_checks": ["Plane-wave PAW DFT in our DFT code, in periodic amorphous cells of about 72 metal atoms that a learned potential quenched and r²SCAN relaxed. r²SCAN found the structures, and the hybrids are single points there. DD-PBE0 has 1/ε∞ of exact exchange, and HISS is a double range-separated hybrid. Each site is an O that was chosen beside its cell's widest void. \"HSE06, relaxed\" is no single point, but has each structure converged again in HSE06. At each charge DFT relaxed starting structures about the site. Where a first round of those gave a form of the wanted sort, with an even number of electrons, a learned potential proposed more. The lowest form of that sort was taken, which needn't be the lowest in the cell. Where hops were searched, it then settled, step by step, into any lower minimum that it reaches with its charge kept, either over less than 0.2 eV or, if that minimum is no hop away, by a way no higher than its lowest hop. The film wasn't annealed about it. The two added O stay bonded: as a molecule at 0, a superoxide at −1 and a peroxide at −2. Unlike other even forms, the molecule was relaxed with spin, as a triplet, and has to keep at least 1.4 of its spin of 2 on its own atoms. Two separate added O may lie lower, and so may the charge −4, as two oxide ions. The first starts lay within about 3.5 Å of the chosen O, and were followed wherever they relaxed to. No dispersion correction was added, which would lower a molecule's energy in the film. Its turning and rattling are treated as harmonic vibrations, which is crude in a wide void. A formation energy has the Fermi level at the same method's conduction edge, counts O from ½O₂ at rest, and has Kumagai and Oba's correction for a charge's images. A level (q/q′) is the Fermi level at which those charges' lowest forms tie. Unless they say otherwise, levels are counted from the same method's conduction edge in the perfect cell, with its atoms at rest, so a positive one is in the band. The valence edge is that cell's highest filled level, and a level under it means that the holes would rather be in the band. Two charges' forms may lie at different places, and what is calculated from both then includes the energy of that move. A site that has no such form, as one that traps nothing, has no value. At 30 sites of ten such defects in three compositions, r²SCAN's search was repeated with up to twice the starts and other random shakes. Of their 55 forms, 51 kept their energy within 0.05 eV. The other four differed by 0.3 to 0.5 eV (20 to 35% of r²SCAN's mean gap), two each way, so a search can miss a lower form. In cells four times as large, relaxed again in r²SCAN at the lower cutoff and with no new search, 55 formation energies moved by 0.13 eV, and 39 levels by 0.12 (root mean squares; both about 9% of that gap). Those of charged added O, of two holes and of two trapped electrons moved by up to 0.5. At the same structures, 16 r²SCAN levels differed in VASP by 0.04 eV, and 47 formation energies by 0.08 (root mean squares; 3 and 6% of that gap). From each method's conduction edge, 27 two-electron levels of added O, and of N, F or Cl in an O's place, lay on average 0.60 eV higher in r²SCAN than in the RPA with G₀W₀'s edge, and 0.42 higher in HSE06 (20 and 14% of G₀W₀'s gap). DD-PBE0's and HISS's differed from the RPA's by 2 and 4% of it (root mean squares). No energy or level of this defect in an amorphous film was compared with a measurement, so those and their trends with composition are unchecked. We found no sound measured energy of a peroxide of In, Ga or Zn. In crystals, the enthalpies of making Li₂O₂, SrO₂ and BaO₂ from their metals' oxides and O₂ were compared with measured ones, at 298 K and with r²SCAN's harmonic modes. HSE06's were too high by 0.29 eV for each added O (a root mean square; 49% of their size), which misses our bar of 0.2 eV, DD-PBE0's by 49%, HISS's by 41% and r²SCAN's by 27%. HSE06's changes between metals were off by 17% of the measured changes, within our bar of 50%. HSE06's gap of amorphous InGaZnO₄ is 21% under measured ones, and DD-PBE0's and HISS's are 8 to 9% over."], "members": [{"member": "cell 1, site 98", "r²SCAN": -0.89, "HSE06": -1.25, "DD-PBE0": -1.6, "HSE06, relaxed": -1.26}, {"member": "cell 2, site 76", "r²SCAN": -0.39, "HSE06": -0.54, "DD-PBE0": -0.89, "HSE06, relaxed": -0.54}, {"member": "cell 3, site 142", "r²SCAN": -0.23, "HSE06": -0.42, "DD-PBE0": -0.76, "HSE06, relaxed": -0.46}, {"member": "cell 4, site 137", "r²SCAN": -0.98, "HSE06": -1.32, "DD-PBE0": -1.68}, {"member": "cell 5, site 177", "r²SCAN": -0.47, "HSE06": -0.71, "DD-PBE0": -1.06, "HSE06, relaxed": -0.76}, {"member": "cell 6, site 177", "r²SCAN": -0.49, "HSE06": -0.76, "DD-PBE0": -1.11, "HSE06, relaxed": -0.79}, {"member": "cell 7, site 140", "r²SCAN": 0.13, "HSE06": -0.08, "DD-PBE0": -0.42}, {"member": "cell 8, site 120", "r²SCAN": -1.0, "HSE06": -1.34, "DD-PBE0": -1.7, "HSE06, relaxed": -1.36}], "agreement": {"margin": 0.05, "all methods": {"on_each_member's_sign": {"agree": 7, "disagree": 1}, "on_each_pair's_order": {"agree": 26, "disagree": 0, "too_close_to_tell": 2}}, "HSE06 against r²SCAN": {"on_each_member's_sign": {"agree": 7, "disagree": 1}, "on_each_pair's_order": {"agree": 26, "disagree": 0, "too_close_to_tell": 2}, "mean_difference": -0.263, "mean_absolute_difference_as_percent_of_the_mean_size": 45.9, "mean_absolute_difference_in_changes_between_members_as_percent_of_their_mean_size": 20.0}, "DD-PBE0 against r²SCAN": {"on_each_member's_sign": {"agree": 7, "disagree": 1}, "on_each_pair's_order": {"agree": 26, "disagree": 0, "too_close_to_tell": 2}, "mean_difference": -0.613, "mean_absolute_difference_as_percent_of_the_mean_size": 107.0, "mean_absolute_difference_in_changes_between_members_as_percent_of_their_mean_size": 21.2}, "HSE06, relaxed against r²SCAN": {"on_each_member's_sign": {"agree": 6, "disagree": 0}, "on_each_pair's_order": {"agree": 14, "disagree": 0, "too_close_to_tell": 1}, "mean_difference": -0.283, "mean_absolute_difference_as_percent_of_the_mean_size": 49.0, "mean_absolute_difference_in_changes_between_members_as_percent_of_their_mean_size": 27.9}}}, {"quantity": "the level (−1/−2) from the conduction edge, in eV", "methods_and_checks": ["Plane-wave PAW DFT in our DFT code, in periodic amorphous cells of about 72 metal atoms that a learned potential quenched and r²SCAN relaxed. r²SCAN found the structures, and the hybrids are single points there. DD-PBE0 has 1/ε∞ of exact exchange, and HISS is a double range-separated hybrid. Each site is an O that was chosen beside its cell's widest void. \"HSE06, relaxed\" is no single point, but has each structure converged again in HSE06. At each charge DFT relaxed starting structures about the site. Where a first round of those gave a form of the wanted sort, with an even number of electrons, a learned potential proposed more. The lowest form of that sort was taken, which needn't be the lowest in the cell. Where hops were searched, it then settled, step by step, into any lower minimum that it reaches with its charge kept, either over less than 0.2 eV or, if that minimum is no hop away, by a way no higher than its lowest hop. The film wasn't annealed about it. The two added O stay bonded: as a molecule at 0, a superoxide at −1 and a peroxide at −2. Unlike other even forms, the molecule was relaxed with spin, as a triplet, and has to keep at least 1.4 of its spin of 2 on its own atoms. Two separate added O may lie lower, and so may the charge −4, as two oxide ions. The first starts lay within about 3.5 Å of the chosen O, and were followed wherever they relaxed to. No dispersion correction was added, which would lower a molecule's energy in the film. Its turning and rattling are treated as harmonic vibrations, which is crude in a wide void. A formation energy has the Fermi level at the same method's conduction edge, counts O from ½O₂ at rest, and has Kumagai and Oba's correction for a charge's images. A level (q/q′) is the Fermi level at which those charges' lowest forms tie. Unless they say otherwise, levels are counted from the same method's conduction edge in the perfect cell, with its atoms at rest, so a positive one is in the band. The valence edge is that cell's highest filled level, and a level under it means that the holes would rather be in the band. Two charges' forms may lie at different places, and what is calculated from both then includes the energy of that move. A site that has no such form, as one that traps nothing, has no value. At 30 sites of ten such defects in three compositions, r²SCAN's search was repeated with up to twice the starts and other random shakes. Of their 55 forms, 51 kept their energy within 0.05 eV. The other four differed by 0.3 to 0.5 eV (20 to 35% of r²SCAN's mean gap), two each way, so a search can miss a lower form. In cells four times as large, relaxed again in r²SCAN at the lower cutoff and with no new search, 55 formation energies moved by 0.13 eV, and 39 levels by 0.12 (root mean squares; both about 9% of that gap). Those of charged added O, of two holes and of two trapped electrons moved by up to 0.5. At the same structures, 16 r²SCAN levels differed in VASP by 0.04 eV, and 47 formation energies by 0.08 (root mean squares; 3 and 6% of that gap). From each method's conduction edge, 27 two-electron levels of added O, and of N, F or Cl in an O's place, lay on average 0.60 eV higher in r²SCAN than in the RPA with G₀W₀'s edge, and 0.42 higher in HSE06 (20 and 14% of G₀W₀'s gap). DD-PBE0's and HISS's differed from the RPA's by 2 and 4% of it (root mean squares). No energy or level of this defect in an amorphous film was compared with a measurement, so those and their trends with composition are unchecked. We found no sound measured energy of a peroxide of In, Ga or Zn. In crystals, the enthalpies of making Li₂O₂, SrO₂ and BaO₂ from their metals' oxides and O₂ were compared with measured ones, at 298 K and with r²SCAN's harmonic modes. HSE06's were too high by 0.29 eV for each added O (a root mean square; 49% of their size), which misses our bar of 0.2 eV, DD-PBE0's by 49%, HISS's by 41% and r²SCAN's by 27%. HSE06's changes between metals were off by 17% of the measured changes, within our bar of 50%. HSE06's gap of amorphous InGaZnO₄ is 21% under measured ones, and DD-PBE0's and HISS's are 8 to 9% over."], "members": [{"member": "cell 1, site 98", "note": "Its charges' forms lie 2.7 Å apart.", "r²SCAN": -0.33, "HSE06": -0.26, "DD-PBE0": -0.59}, {"member": "cell 2, site 76", "r²SCAN": -0.06, "HSE06": -0.22, "DD-PBE0": -0.55, "HSE06, relaxed": -0.24}, {"member": "cell 3, site 142", "note": "One of its forms is shallow in r²SCAN.", "r²SCAN": 0.37, "HSE06": 0.32, "DD-PBE0": -0.01, "HSE06, relaxed": 0.29}, {"member": "cell 4, site 137", "r²SCAN": -0.21, "HSE06": -0.24, "DD-PBE0": -0.57, "HSE06, relaxed": -0.33}, {"member": "cell 5, site 177", "note": "Its charges' forms lie 7.1 Å apart.", "r²SCAN": -0.54, "HSE06": -0.83, "DD-PBE0": -1.18, "HSE06, relaxed": -0.81}, {"member": "cell 6, site 177", "note": "Its charges' forms lie 2.3 Å apart.", "r²SCAN": -1.03, "HSE06": -0.93, "DD-PBE0": -1.29, "HSE06, relaxed": -0.92}, {"member": "cell 7, site 140", "note": "Its charges' forms lie 2.6 Å apart.", "r²SCAN": -0.27, "HSE06": -0.27, "DD-PBE0": -0.6}, {"member": "cell 8, site 120", "r²SCAN": -0.57, "HSE06": -0.81, "DD-PBE0": -1.16, "HSE06, relaxed": -0.82}], "agreement": {"margin": 0.05, "all methods": {"on_each_member's_sign": {"agree": 7, "disagree": 0, "too_close_to_tell": 1}, "on_each_pair's_order": {"agree": 19, "disagree": 7, "too_close_to_tell": 2}}, "HSE06 against r²SCAN": {"on_each_member's_sign": {"agree": 8, "disagree": 0}, "on_each_pair's_order": {"agree": 21, "disagree": 0, "too_close_to_tell": 7}, "mean_difference": -0.075, "mean_absolute_difference_as_percent_of_the_mean_size": 27.8, "mean_absolute_difference_in_changes_between_members_as_percent_of_their_mean_size": 35.7}, "DD-PBE0 against r²SCAN": {"on_each_member's_sign": {"agree": 7, "disagree": 0, "too_close_to_tell": 1}, "on_each_pair's_order": {"agree": 21, "disagree": 0, "too_close_to_tell": 7}, "mean_difference": -0.414, "mean_absolute_difference_as_percent_of_the_mean_size": 97.9, "mean_absolute_difference_in_changes_between_members_as_percent_of_their_mean_size": 35.9}, "HSE06, relaxed against r²SCAN": {"on_each_member's_sign": {"agree": 6, "disagree": 0}, "on_each_pair's_order": {"agree": 14, "disagree": 0, "too_close_to_tell": 1}, "mean_difference": -0.132, "mean_absolute_difference_as_percent_of_the_mean_size": 36.3, "mean_absolute_difference_in_changes_between_members_as_percent_of_their_mean_size": 27.9}}}, {"quantity": "the correlation energy U, which is the second electron's level less the first's, in eV", "methods_and_checks": ["Plane-wave PAW DFT in our DFT code, in periodic amorphous cells of about 72 metal atoms that a learned potential quenched and r²SCAN relaxed. r²SCAN found the structures, and the hybrids are single points there. DD-PBE0 has 1/ε∞ of exact exchange, and HISS is a double range-separated hybrid. Each site is an O that was chosen beside its cell's widest void. \"HSE06, relaxed\" is no single point, but has each structure converged again in HSE06. At each charge DFT relaxed starting structures about the site. Where a first round of those gave a form of the wanted sort, with an even number of electrons, a learned potential proposed more. The lowest form of that sort was taken, which needn't be the lowest in the cell. Where hops were searched, it then settled, step by step, into any lower minimum that it reaches with its charge kept, either over less than 0.2 eV or, if that minimum is no hop away, by a way no higher than its lowest hop. The film wasn't annealed about it. The two added O stay bonded: as a molecule at 0, a superoxide at −1 and a peroxide at −2. Unlike other even forms, the molecule was relaxed with spin, as a triplet, and has to keep at least 1.4 of its spin of 2 on its own atoms. Two separate added O may lie lower, and so may the charge −4, as two oxide ions. The first starts lay within about 3.5 Å of the chosen O, and were followed wherever they relaxed to. No dispersion correction was added, which would lower a molecule's energy in the film. Its turning and rattling are treated as harmonic vibrations, which is crude in a wide void. A formation energy has the Fermi level at the same method's conduction edge, counts O from ½O₂ at rest, and has Kumagai and Oba's correction for a charge's images. A level (q/q′) is the Fermi level at which those charges' lowest forms tie. Unless they say otherwise, levels are counted from the same method's conduction edge in the perfect cell, with its atoms at rest, so a positive one is in the band. The valence edge is that cell's highest filled level, and a level under it means that the holes would rather be in the band. Two charges' forms may lie at different places, and what is calculated from both then includes the energy of that move. A site that has no such form, as one that traps nothing, has no value. At 30 sites of ten such defects in three compositions, r²SCAN's search was repeated with up to twice the starts and other random shakes. Of their 55 forms, 51 kept their energy within 0.05 eV. The other four differed by 0.3 to 0.5 eV (20 to 35% of r²SCAN's mean gap), two each way, so a search can miss a lower form. In cells four times as large, relaxed again in r²SCAN at the lower cutoff and with no new search, 55 formation energies moved by 0.13 eV, and 39 levels by 0.12 (root mean squares; both about 9% of that gap). Those of charged added O, of two holes and of two trapped electrons moved by up to 0.5. At the same structures, 16 r²SCAN levels differed in VASP by 0.04 eV, and 47 formation energies by 0.08 (root mean squares; 3 and 6% of that gap). From each method's conduction edge, 27 two-electron levels of added O, and of N, F or Cl in an O's place, lay on average 0.60 eV higher in r²SCAN than in the RPA with G₀W₀'s edge, and 0.42 higher in HSE06 (20 and 14% of G₀W₀'s gap). DD-PBE0's and HISS's differed from the RPA's by 2 and 4% of it (root mean squares). No energy or level of this defect in an amorphous film was compared with a measurement, so those and their trends with composition are unchecked. We found no sound measured energy of a peroxide of In, Ga or Zn. In crystals, the enthalpies of making Li₂O₂, SrO₂ and BaO₂ from their metals' oxides and O₂ were compared with measured ones, at 298 K and with r²SCAN's harmonic modes. HSE06's were too high by 0.29 eV for each added O (a root mean square; 49% of their size), which misses our bar of 0.2 eV, DD-PBE0's by 49%, HISS's by 41% and r²SCAN's by 27%. HSE06's changes between metals were off by 17% of the measured changes, within our bar of 50%. HSE06's gap of amorphous InGaZnO₄ is 21% under measured ones, and DD-PBE0's and HISS's are 8 to 9% over."], "members": [{"member": "cell 1, site 98", "note": "Its charges' forms lie up to 3.6 Å apart.", "r²SCAN": 0.56, "HSE06": 0.99, "DD-PBE0": 1.01}, {"member": "cell 2, site 76", "r²SCAN": 0.32, "HSE06": 0.33, "DD-PBE0": 0.34, "HSE06, relaxed": 0.3}, {"member": "cell 3, site 142", "note": "One of its forms is shallow in r²SCAN.", "r²SCAN": 0.6, "HSE06": 0.74, "DD-PBE0": 0.75, "HSE06, relaxed": 0.74}, {"member": "cell 4, site 137", "r²SCAN": 0.77, "HSE06": 1.08, "DD-PBE0": 1.11}, {"member": "cell 5, site 177", "note": "Its charges' forms lie up to 7.1 Å apart.", "r²SCAN": -0.07, "HSE06": -0.12, "DD-PBE0": -0.12, "HSE06, relaxed": -0.04}, {"member": "cell 6, site 177", "note": "Its charges' forms lie up to 2.3 Å apart.", "r²SCAN": -0.54, "HSE06": -0.17, "DD-PBE0": -0.18, "HSE06, relaxed": -0.13}, {"member": "cell 7, site 140", "note": "Its charges' forms lie up to 2.6 Å apart.", "r²SCAN": -0.39, "HSE06": -0.2, "DD-PBE0": -0.18}, {"member": "cell 8, site 120", "r²SCAN": 0.43, "HSE06": 0.53, "DD-PBE0": 0.54, "HSE06, relaxed": 0.54}], "agreement": {"margin": 0.05, "all methods": {"on_each_member's_sign": {"agree": 5, "disagree": 0, "too_close_to_tell": 3}, "on_each_pair's_order": {"agree": 24, "disagree": 2, "too_close_to_tell": 2}}, "HSE06 against r²SCAN": {"on_each_member's_sign": {"agree": 8, "disagree": 0}, "on_each_pair's_order": {"agree": 25, "disagree": 0, "too_close_to_tell": 3}, "mean_difference": 0.188, "mean_absolute_difference_as_percent_of_the_mean_size": 43.5, "mean_absolute_difference_in_changes_between_members_as_percent_of_their_mean_size": 36.2}, "DD-PBE0 against r²SCAN": {"on_each_member's_sign": {"agree": 8, "disagree": 0}, "on_each_pair's_order": {"agree": 26, "disagree": 0, "too_close_to_tell": 2}, "mean_difference": 0.199, "mean_absolute_difference_as_percent_of_the_mean_size": 45.9, "mean_absolute_difference_in_changes_between_members_as_percent_of_their_mean_size": 36.9}, "HSE06, relaxed against r²SCAN": {"on_each_member's_sign": {"agree": 4, "disagree": 0, "too_close_to_tell": 1}, "on_each_pair's_order": {"agree": 10, "disagree": 0}, "mean_difference": 0.134, "mean_absolute_difference_as_percent_of_the_mean_size": 36.2, "mean_absolute_difference_in_changes_between_members_as_percent_of_their_mean_size": 34.9}}}, {"quantity": "the formation energy at charge 0, in eV", "methods_and_checks": ["Plane-wave PAW DFT in our DFT code, in periodic amorphous cells of about 72 metal atoms that a learned potential quenched and r²SCAN relaxed. r²SCAN found the structures, and the hybrids are single points there. DD-PBE0 has 1/ε∞ of exact exchange, and HISS is a double range-separated hybrid. Each site is an O that was chosen beside its cell's widest void. \"HSE06, relaxed\" is no single point, but has each structure converged again in HSE06. At each charge DFT relaxed starting structures about the site. Where a first round of those gave a form of the wanted sort, with an even number of electrons, a learned potential proposed more. The lowest form of that sort was taken, which needn't be the lowest in the cell. Where hops were searched, it then settled, step by step, into any lower minimum that it reaches with its charge kept, either over less than 0.2 eV or, if that minimum is no hop away, by a way no higher than its lowest hop. The film wasn't annealed about it. The two added O stay bonded: as a molecule at 0, a superoxide at −1 and a peroxide at −2. Unlike other even forms, the molecule was relaxed with spin, as a triplet, and has to keep at least 1.4 of its spin of 2 on its own atoms. Two separate added O may lie lower, and so may the charge −4, as two oxide ions. The first starts lay within about 3.5 Å of the chosen O, and were followed wherever they relaxed to. No dispersion correction was added, which would lower a molecule's energy in the film. Its turning and rattling are treated as harmonic vibrations, which is crude in a wide void. A formation energy has the Fermi level at the same method's conduction edge, counts O from ½O₂ at rest, and has Kumagai and Oba's correction for a charge's images. A level (q/q′) is the Fermi level at which those charges' lowest forms tie. Unless they say otherwise, levels are counted from the same method's conduction edge in the perfect cell, with its atoms at rest, so a positive one is in the band. The valence edge is that cell's highest filled level, and a level under it means that the holes would rather be in the band. Two charges' forms may lie at different places, and what is calculated from both then includes the energy of that move. A site that has no such form, as one that traps nothing, has no value. At 30 sites of ten such defects in three compositions, r²SCAN's search was repeated with up to twice the starts and other random shakes. Of their 55 forms, 51 kept their energy within 0.05 eV. The other four differed by 0.3 to 0.5 eV (20 to 35% of r²SCAN's mean gap), two each way, so a search can miss a lower form. In cells four times as large, relaxed again in r²SCAN at the lower cutoff and with no new search, 55 formation energies moved by 0.13 eV, and 39 levels by 0.12 (root mean squares; both about 9% of that gap). Those of charged added O, of two holes and of two trapped electrons moved by up to 0.5. At the same structures, 16 r²SCAN levels differed in VASP by 0.04 eV, and 47 formation energies by 0.08 (root mean squares; 3 and 6% of that gap). From each method's conduction edge, 27 two-electron levels of added O, and of N, F or Cl in an O's place, lay on average 0.60 eV higher in r²SCAN than in the RPA with G₀W₀'s edge, and 0.42 higher in HSE06 (20 and 14% of G₀W₀'s gap). DD-PBE0's and HISS's differed from the RPA's by 2 and 4% of it (root mean squares). No energy or level of this defect in an amorphous film was compared with a measurement, so those and their trends with composition are unchecked. We found no sound measured energy of a peroxide of In, Ga or Zn. In crystals, the enthalpies of making Li₂O₂, SrO₂ and BaO₂ from their metals' oxides and O₂ were compared with measured ones, at 298 K and with r²SCAN's harmonic modes. HSE06's were too high by 0.29 eV for each added O (a root mean square; 49% of their size), which misses our bar of 0.2 eV, DD-PBE0's by 49%, HISS's by 41% and r²SCAN's by 27%. HSE06's changes between metals were off by 17% of the measured changes, within our bar of 50%. HSE06's gap of amorphous InGaZnO₄ is 21% under measured ones, and DD-PBE0's and HISS's are 8 to 9% over."], "members": [{"member": "cell 1, site 98", "r²SCAN": 1.63, "HSE06": 2.05, "DD-PBE0": 2.03, "HSE06, relaxed": 2.04}, {"member": "cell 2, site 76", "r²SCAN": 1.11, "HSE06": 1.45, "DD-PBE0": 1.42, "HSE06, relaxed": 1.44}, {"member": "cell 3, site 142", "r²SCAN": 0.6, "HSE06": 1.02, "DD-PBE0": 0.99, "HSE06, relaxed": 1.0}, {"member": "cell 4, site 137", "r²SCAN": 1.02, "HSE06": 1.54, "DD-PBE0": 1.52}, {"member": "cell 5, site 177", "r²SCAN": 1.52, "HSE06": 2.04, "DD-PBE0": 2.03, "HSE06, relaxed": 2.13}, {"member": "cell 6, site 177", "r²SCAN": 0.48, "HSE06": 0.81, "DD-PBE0": 0.79, "HSE06, relaxed": 0.78}, {"member": "cell 7, site 140", "r²SCAN": 0.81, "HSE06": 1.24, "DD-PBE0": 1.22, "HSE06, relaxed": 1.24}, {"member": "cell 8, site 120", "r²SCAN": 1.8, "DD-PBE0": 2.47, "HSE06, relaxed": 2.44}]}, {"quantity": "the formation energy at charge −1, in eV", "methods_and_checks": ["Plane-wave PAW DFT in our DFT code, in periodic amorphous cells of about 72 metal atoms that a learned potential quenched and r²SCAN relaxed. r²SCAN found the structures, and the hybrids are single points there. DD-PBE0 has 1/ε∞ of exact exchange, and HISS is a double range-separated hybrid. Each site is an O that was chosen beside its cell's widest void. \"HSE06, relaxed\" is no single point, but has each structure converged again in HSE06. At each charge DFT relaxed starting structures about the site. Where a first round of those gave a form of the wanted sort, with an even number of electrons, a learned potential proposed more. The lowest form of that sort was taken, which needn't be the lowest in the cell. Where hops were searched, it then settled, step by step, into any lower minimum that it reaches with its charge kept, either over less than 0.2 eV or, if that minimum is no hop away, by a way no higher than its lowest hop. The film wasn't annealed about it. The two added O stay bonded: as a molecule at 0, a superoxide at −1 and a peroxide at −2. Unlike other even forms, the molecule was relaxed with spin, as a triplet, and has to keep at least 1.4 of its spin of 2 on its own atoms. Two separate added O may lie lower, and so may the charge −4, as two oxide ions. The first starts lay within about 3.5 Å of the chosen O, and were followed wherever they relaxed to. No dispersion correction was added, which would lower a molecule's energy in the film. Its turning and rattling are treated as harmonic vibrations, which is crude in a wide void. A formation energy has the Fermi level at the same method's conduction edge, counts O from ½O₂ at rest, and has Kumagai and Oba's correction for a charge's images. A level (q/q′) is the Fermi level at which those charges' lowest forms tie. Unless they say otherwise, levels are counted from the same method's conduction edge in the perfect cell, with its atoms at rest, so a positive one is in the band. The valence edge is that cell's highest filled level, and a level under it means that the holes would rather be in the band. Two charges' forms may lie at different places, and what is calculated from both then includes the energy of that move. A site that has no such form, as one that traps nothing, has no value. At 30 sites of ten such defects in three compositions, r²SCAN's search was repeated with up to twice the starts and other random shakes. Of their 55 forms, 51 kept their energy within 0.05 eV. The other four differed by 0.3 to 0.5 eV (20 to 35% of r²SCAN's mean gap), two each way, so a search can miss a lower form. In cells four times as large, relaxed again in r²SCAN at the lower cutoff and with no new search, 55 formation energies moved by 0.13 eV, and 39 levels by 0.12 (root mean squares; both about 9% of that gap). Those of charged added O, of two holes and of two trapped electrons moved by up to 0.5. At the same structures, 16 r²SCAN levels differed in VASP by 0.04 eV, and 47 formation energies by 0.08 (root mean squares; 3 and 6% of that gap). From each method's conduction edge, 27 two-electron levels of added O, and of N, F or Cl in an O's place, lay on average 0.60 eV higher in r²SCAN than in the RPA with G₀W₀'s edge, and 0.42 higher in HSE06 (20 and 14% of G₀W₀'s gap). DD-PBE0's and HISS's differed from the RPA's by 2 and 4% of it (root mean squares). No energy or level of this defect in an amorphous film was compared with a measurement, so those and their trends with composition are unchecked. We found no sound measured energy of a peroxide of In, Ga or Zn. In crystals, the enthalpies of making Li₂O₂, SrO₂ and BaO₂ from their metals' oxides and O₂ were compared with measured ones, at 298 K and with r²SCAN's harmonic modes. HSE06's were too high by 0.29 eV for each added O (a root mean square; 49% of their size), which misses our bar of 0.2 eV, DD-PBE0's by 49%, HISS's by 41% and r²SCAN's by 27%. HSE06's changes between metals were off by 17% of the measured changes, within our bar of 50%. HSE06's gap of amorphous InGaZnO₄ is 21% under measured ones, and DD-PBE0's and HISS's are 8 to 9% over."], "members": [{"member": "cell 1, site 98", "r²SCAN": 0.74, "HSE06": 0.8, "DD-PBE0": 0.43, "HSE06, relaxed": 0.78}, {"member": "cell 2, site 76", "HSE06": 0.91, "DD-PBE0": 0.54, "HSE06, relaxed": 0.89}, {"member": "cell 3, site 142", "r²SCAN": 0.38, "HSE06": 0.6, "DD-PBE0": 0.23, "HSE06, relaxed": 0.55}, {"member": "cell 4, site 137", "r²SCAN": 0.03, "HSE06": 0.21, "DD-PBE0": -0.16, "HSE06, relaxed": 0.17}, {"member": "cell 5, site 177", "r²SCAN": 1.05, "HSE06": 1.33, "DD-PBE0": 0.97, "HSE06, relaxed": 1.36}, {"member": "cell 6, site 177", "r²SCAN": -0.01, "HSE06": 0.05, "DD-PBE0": -0.32, "HSE06, relaxed": -0.01}, {"member": "cell 7, site 140", "r²SCAN": 0.93, "HSE06": 1.16, "DD-PBE0": 0.8}, {"member": "cell 8, site 120", "r²SCAN": 0.8, "HSE06": 1.13, "DD-PBE0": 0.77, "HSE06, relaxed": 1.08}]}, {"quantity": "the formation energy at charge −2, in eV", "methods_and_checks": ["Plane-wave PAW DFT in our DFT code, in periodic amorphous cells of about 72 metal atoms that a learned potential quenched and r²SCAN relaxed. r²SCAN found the structures, and the hybrids are single points there. DD-PBE0 has 1/ε∞ of exact exchange, and HISS is a double range-separated hybrid. Each site is an O that was chosen beside its cell's widest void. \"HSE06, relaxed\" is no single point, but has each structure converged again in HSE06. At each charge DFT relaxed starting structures about the site. Where a first round of those gave a form of the wanted sort, with an even number of electrons, a learned potential proposed more. The lowest form of that sort was taken, which needn't be the lowest in the cell. Where hops were searched, it then settled, step by step, into any lower minimum that it reaches with its charge kept, either over less than 0.2 eV or, if that minimum is no hop away, by a way no higher than its lowest hop. The film wasn't annealed about it. The two added O stay bonded: as a molecule at 0, a superoxide at −1 and a peroxide at −2. Unlike other even forms, the molecule was relaxed with spin, as a triplet, and has to keep at least 1.4 of its spin of 2 on its own atoms. Two separate added O may lie lower, and so may the charge −4, as two oxide ions. The first starts lay within about 3.5 Å of the chosen O, and were followed wherever they relaxed to. No dispersion correction was added, which would lower a molecule's energy in the film. Its turning and rattling are treated as harmonic vibrations, which is crude in a wide void. A formation energy has the Fermi level at the same method's conduction edge, counts O from ½O₂ at rest, and has Kumagai and Oba's correction for a charge's images. A level (q/q′) is the Fermi level at which those charges' lowest forms tie. Unless they say otherwise, levels are counted from the same method's conduction edge in the perfect cell, with its atoms at rest, so a positive one is in the band. The valence edge is that cell's highest filled level, and a level under it means that the holes would rather be in the band. Two charges' forms may lie at different places, and what is calculated from both then includes the energy of that move. A site that has no such form, as one that traps nothing, has no value. At 30 sites of ten such defects in three compositions, r²SCAN's search was repeated with up to twice the starts and other random shakes. Of their 55 forms, 51 kept their energy within 0.05 eV. The other four differed by 0.3 to 0.5 eV (20 to 35% of r²SCAN's mean gap), two each way, so a search can miss a lower form. In cells four times as large, relaxed again in r²SCAN at the lower cutoff and with no new search, 55 formation energies moved by 0.13 eV, and 39 levels by 0.12 (root mean squares; both about 9% of that gap). Those of charged added O, of two holes and of two trapped electrons moved by up to 0.5. At the same structures, 16 r²SCAN levels differed in VASP by 0.04 eV, and 47 formation energies by 0.08 (root mean squares; 3 and 6% of that gap). From each method's conduction edge, 27 two-electron levels of added O, and of N, F or Cl in an O's place, lay on average 0.60 eV higher in r²SCAN than in the RPA with G₀W₀'s edge, and 0.42 higher in HSE06 (20 and 14% of G₀W₀'s gap). DD-PBE0's and HISS's differed from the RPA's by 2 and 4% of it (root mean squares). No energy or level of this defect in an amorphous film was compared with a measurement, so those and their trends with composition are unchecked. We found no sound measured energy of a peroxide of In, Ga or Zn. In crystals, the enthalpies of making Li₂O₂, SrO₂ and BaO₂ from their metals' oxides and O₂ were compared with measured ones, at 298 K and with r²SCAN's harmonic modes. HSE06's were too high by 0.29 eV for each added O (a root mean square; 49% of their size), which misses our bar of 0.2 eV, DD-PBE0's by 49%, HISS's by 41% and r²SCAN's by 27%. HSE06's changes between metals were off by 17% of the measured changes, within our bar of 50%. HSE06's gap of amorphous InGaZnO₄ is 21% under measured ones, and DD-PBE0's and HISS's are 8 to 9% over."], "members": [{"member": "cell 1, site 98", "r²SCAN": 0.41, "HSE06": 0.54, "DD-PBE0": -0.16}, {"member": "cell 2, site 76", "r²SCAN": 0.66, "HSE06": 0.69, "DD-PBE0": -0.01, "HSE06, relaxed": 0.65}, {"member": "cell 3, site 142", "note": "One of its forms is shallow in r²SCAN.", "r²SCAN": 0.74, "HSE06": 0.92, "DD-PBE0": 0.23, "HSE06, relaxed": 0.84}, {"member": "cell 4, site 137", "r²SCAN": -0.18, "HSE06": -0.03, "DD-PBE0": -0.73, "HSE06, relaxed": -0.16}, {"member": "cell 5, site 177", "r²SCAN": 0.51, "HSE06": 0.5, "DD-PBE0": -0.21, "HSE06, relaxed": 0.55}, {"member": "cell 6, site 177", "r²SCAN": -1.04, "HSE06": -0.88, "DD-PBE0": -1.61, "HSE06, relaxed": -0.94}, {"member": "cell 7, site 140", "r²SCAN": 0.66, "HSE06": 0.89, "DD-PBE0": 0.21, "HSE06, relaxed": 0.78}, {"member": "cell 8, site 120", "r²SCAN": 0.23, "HSE06": 0.32, "DD-PBE0": -0.39, "HSE06, relaxed": 0.26}]}]}